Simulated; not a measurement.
{"formula": "K3SmF6", "space_group": "P2_1/c", "property": "relaxed structure and formation energy", "method": {"name": "r²SCAN", "program": "our DFT code", "known_error": "On compounds of trivalent lanthanides with 4f in the core in our tests, it missed measured volumes by 1.5% and five formation enthalpies by 0.1 eV per atom on average. Its competing phases and elements may have used any of our builds. Put on one zero, their energies agreed within 0.13 meV per atom in nine of ten, but about one magnetic run in fifty ended in another state."}, "notes": ["A learned potential took the relaxation's first steps, and DFT finished it. No distortion of lower symmetry was looked for, except any that an order of spins or orbitals brings, so the crystal may be unstable against one.", "The hull is built from a list of measured and predicted phases of these elements, in the same method. Most of those were relaxed by a learned potential and then loosely by DFT, which in a few left the potential's cell as it was.", "A label such as K1 counts that element's sites, in the structure's order.", "The formation energy is relative to bcc K, rhombohedral Sm and F₂ molecules.", "Sm is calculated as trivalent, with its 4f electrons held in the core, so their moment and levels are left out. Its PAW file is pslibrary's, regenerated with an added f projector that was set by agreement with VASP.", "Holding 4f in the core leaves false steps in formation energy from one lanthanide to the next. The energy above the hull mostly cancels these steps. A frozen 4f shell overstates the lanthanides' contraction. In our r²SCAN tests against measured cells, insulators' volumes were typically 2% too large with Pr or Nd and 1 to 2% too small with Dy to Tm, against 0.5% too large with Y, La or Lu. Sm's empty 4f level may really lie below the conduction band, and narrow the gap.", "The gap in r²SCAN is usually too narrow, unless a real 4f level lies inside it."], "values": {"formation_energy_eV_per_atom": -3.537, "energy_above_hull_meV_per_atom": 50, "band_gap_eV": 7.29, "gap_is_direct": false, "least_direct_gap_eV": 7.34, "density_g_per_cm3": 3.33, "volume_Å3_per_atom": 19.06, "magnetic_order_without_4f_moments": "none", "dimensions_of_bonding": 3, "is_polar": false, "nearest_neighbours_Å": {"Sm–F": 2.23, "K–F": 2.56}, "neighbours": {"K1": "6 F (2 at 2.56 and 4 at 2.65 Å) [KF₆ octahedron, angles 81 to 99°]", "K2": "7 F at 2.64 to 3.12 Å [1 more F at 3.55 Å]", "Sm": "6 F (2 at 2.23, 2 at 2.24 and 2 at 2.25 Å) [SmF₆ octahedron, angles 87 to 93°]", "F1": "1 Sm at 2.23 Å and 4 K (2 at 2.56 to 2.65 and 2 at 3.02 to 3.12 Å)", "F2": "1 Sm at 2.25 Å and 3 K (2 at 2.65 and 1 at 2.83 Å)", "F3": "1 Sm at 2.24 Å and 3 K (1 at 2.64, 1 at 2.65 and 1 at 2.67 Å)"}, "shortest_distances_of_other_pairs_Å": {"K–K": 3.66, "K–Sm": 3.77}, "lowest_mixture_of_other_formulas": [{"formula": "KSmF4", "space_group": "Pnma", "share_of_atoms": 0.6, "formation_energy_eV_per_atom": -4.025, "structure_is_from": "the Materials Project"}, {"formula": "KF", "space_group": "Fm-3m", "share_of_atoms": 0.4, "formation_energy_eV_per_atom": -2.929, "structure_is_from": "the Materials Project"}], "energy_above_that_mixture_meV_per_atom": 50}, "structure": {"cell": {"a": 6.359, "b": 6.632, "c": 10.884, "beta": 123.87}, "sites": [["K", "2a", 0, 0, 0], ["K", "4e", 0.2192, 0.0563, 0.7409], ["Sm", "2d", 0.5, 0, 0.5], ["F", "4e", 0.1623, 0.1802, 0.4472], ["F", "4e", 0.2435, 0.729, 0.4183], ["F", "4e", 0.3997, 0.0698, 0.2715]], "relaxed_in": "r²SCAN", "before_relaxation": {"source": "a calculated one from the Alexandria database", "space_group": "P2_1/c", "cell": {"a": 6.463, "b": 6.699, "c": 11.15, "beta": 124.14}, "sites": [["K", "2a", 0, 0, 0], ["K", "4e", 0.2212, 0.0528, 0.7417], ["Sm", "2d", 0.5, 0, 0.5], ["F", "4e", 0.1656, 0.1824, 0.446], ["F", "4e", 0.2444, 0.7296, 0.4192], ["F", "4e", 0.4013, 0.0677, 0.2747]]}}, "notes_on_the_results": {"notes": ["Learned potentials relaxed some other structures of this formula and put them higher, and DFT didn't calculate them. The nearest are in space groups Fm-3m and I4/mmm, and are estimated to lie about 105 and 150 meV per atom higher.", "The relaxed crystal is itself among the listed phases, one built by analogy.", "No moments survive from a start with parallel spins.", "The band gap is indirect, from the zone-boundary point k = (0.5, 0, 0) to Γ. The least direct gap lies at Γ. Here k is in the reciprocal axes of the conventional cell."]}, "run_times": {"relaxation_and_ground_state": ["The learned potential PET-OMat, first guess at the structure, which DFT may not use (20 atoms): 11 s on 4 vCPUs (AMD EPYC).", "Our DFT code, r²SCAN single point (20 atoms, 24 k-points, spin-polarised): 38 s on 4 vCPUs (Intel Xeon).", "Our DFT code, r²SCAN single point (20 atoms, 96 k-points): 16 s on 16 vCPUs (Intel Xeon).", "Our DFT code, r²SCAN relaxation (20 atoms, 24 k-points, 5 steps): 12 s on 16 vCPUs (Intel Xeon).", "Our DFT code, r²SCAN single point with band energies, 2 runs (20 atoms, 24 k-points): 10 s (bands at 30 k-points) and 16 s (bands at 79 k-points) on 16 vCPUs (Intel Xeon).", "Together these used 18 vCPU-minutes."]}}